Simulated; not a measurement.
{"formula": "Ca2TiIr4Si3", "space_group": "P-4m2", "property": "Mössbauer parameters", "of": {"nucleus": "193Ir"}, "method": {"name": "r²SCAN", "program": "dft", "known_error": "These runs use's own PAW data, which differ from the ground state's."}, "notes": ["Spin–orbit coupling is left out, which can move the gradients at and beside Ir. In our tests it moved some heavy elements' by next to nothing, and Bi's in Bi₂Se₃ by over half.", "Where the asymmetry is near 1, the signs and Vzz's axis say little."], "structure": {"cell": {"a": 4.07, "c": 10.377}, "sites": [["Ca", "2g", 0, 0.5, 0.2595], ["Ti", "1a", 0, 0, 0], ["Ir", "1c", 0.5, 0.5, 0.5], ["Ir", "1d", 0, 0, 0.5], ["Ir", "2g", 0, 0.5, 0.8604], ["Si", "1b", 0.5, 0.5, 0], ["Si", "2g", 0, 0.5, 0.6226]], "relaxed_in": "r²SCAN", "starting_structure": "a calculated one from the Alexandria database"}, "values": {"sites": {"Ir1": {"isomer_shift_mm_per_s": 0.16, "quadrupole_splitting_mm_per_s": 3.49, "Vzz_1e21_V_per_m2": 22.7, "asymmetry": 0, "Vzz_axis": "along c"}, "Ir2": {"isomer_shift_mm_per_s": 0.16, "quadrupole_splitting_mm_per_s": 2.99, "Vzz_1e21_V_per_m2": 19.4, "asymmetry": 0, "Vzz_axis": "along c"}, "Ir3": {"isomer_shift_mm_per_s": 1.79, "quadrupole_splitting_mm_per_s": 5.53, "Vzz_1e21_V_per_m2": 31.9, "asymmetry": 0.9, "Vzz_axis": "at right angles to c"}}, "mean_isomer_shift_mm_per_s": 0.97}, "ground_state": {"method": "r²SCAN", "program": "dft", "energy_above_hull_meV_per_atom": 0, "magnetic_order": "none"}, "notes_on_the_results": {"notes": ["The parameters are for atoms at rest. Velocities are for the γ ray of 73 keV. The splitting has the sign of eQVzz, for the ground level's tabulated quadrupole moment Q of +751 mb (Stone, IAEA, INDC(NDS)-0833, 2021). A site's number counts its element's sites in the structure's order.", "By Löwdin's projections in the DFT code, Ir1's d orbitals hold 8.14 electrons, and dxy + dx²−y² − (dxz + dyz)/2 − dz² is −0.24, with z along the axis of Vzz; Ir2's d orbitals hold 8.13 electrons, and dxy + dx²−y² − (dxz + dyz)/2 − dz² is −0.22, with z along the axis of Vzz; Ir3's d orbitals hold 8.14 electrons, and dxy + dx²−y² − (dxz + dyz)/2 − dz² is −0.06, with z along the axis of Vzz. These counts move charge from anions to cations, so they compare only between sites with like neighbours, and to about 0.03 electron. A positive imbalance makes Vzz more positive, but uneven p orbitals, which aren't counted, often outweigh it.", "The isomer shift is against Ir metal, from the density at the nucleus by a straight line that is fitted to the measured shifts of 7 sites. So few sites make the known error itself unsure, and five of them are complex ions, which we calculated in salts of our own choice."]}, "run_times": {"this_property": ["r²SCAN single point with electric field gradients (10 atoms, 2,250 k-points): 3.5 min on 4 vCPUs (Intel Xeon).", "r²SCAN single point with electric field gradients on a coarser k-mesh as a check (10 atoms, 1,152 k-points): 38 s on 4 vCPUs (Intel Xeon).", "r²SCAN single point (10 atoms, 486 k-points): 32 s on 4 vCPUs (AMD EPYC).", "Together these used 19 vCPU-minutes."]}}